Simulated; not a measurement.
{"formula": "TaO2(OH)", "space_group": "P1", "property": "Bader charges", "method": {"name": "r²SCAN, with Bader's analysis of the density", "program": "our DFT code", "known_error": "In our tests on over 100 crystals, our DFT code's and VASP's mean charges of an element differed by 0.01 e in the median, and by about 0.3 e at most, in perchlorates, where our DFT code's match a calculation with all the electrons."}, "notes": ["Sites are numbered by element in the order of the structure's list, and are given only where an element's atoms differ by 0.05 e or more.", "A Bader charge is not an oxidation state: in a salt it's usually smaller, and in an alloy it also counts how the atoms share the space.", "Our own script averages the atoms' charges, and gives any maximum of the density on a bond between two like atoms of a non-metal or metalloid to those atoms.", "The values leave out spin–orbit coupling.", "The remaining notes are on the crystal's structure and ground state.", "In a wide-gap oxide of Ti, V, Nb, Ta, Mo or W, the gap in r²SCAN is typically 0 to 15% below the measured edge of absorption, by our tests."], "caution": "The crystal's structure or ground state is in some doubt; see the notes after the results.", "values": {"mean_charges_e": {"Ta": 3.07, "O": -1.23, "H": 0.63}, "charges_of_unlike_sites_e": {"O1": -1.18, "O2": -1.3, "O3": -1.17, "O4": -1.29, "O5": -1.3, "O6": -1.17, "O7": -1.3, "O8": -1.22, "O9": -1.22, "O10": -1.17, "O11": -1.24, "O12": -1.24}, "mean_basin_volumes_Å3": {"Ta": 9.2, "O": 14.9, "H": 1.6}}, "structure": {"cell": {"a": 6.598, "b": 6.62, "c": 6.621, "alpha": 109.03, "beta": 109.68, "gamma": 109.68}, "sites": [["Ta", "1a", 0, 0, 0], ["Ta", "1a", 0.0007, 0.4988, 0.4967], ["Ta", "1a", 0.5045, 0.015, 0.5019], ["Ta", "1a", 0.5345, 0.5463, 0.044], ["O", "1a", 0.0496, 0.3099, 0.2592], ["O", "1a", 0.195, 0.3994, 0.746], ["O", "1a", 0.2164, 0.994, 0.3026], ["O", "1a", 0.3466, 0.2198, 0.0443], ["O", "1a", 0.3456, 0.818, 0.6487], ["O", "1a", 0.4521, 0.7212, 0.2564], ["O", "1a", 0.6231, 0.3483, 0.7992], ["O", "1a", 0.6925, 0.8077, 0.992], ["O", "1a", 0.7049, 0.2229, 0.4154], ["O", "1a", 0.8237, 0.601, 0.302], ["O", "1a", 0.837, 0.0552, 0.7462], ["O", "1a", 0.9853, 0.7069, 0.7954], ["H", "1a", 0.0611, 0.2616, 0.7359], ["H", "1a", 0.4712, 0.2037, 0.1609], ["H", "1a", 0.4758, 0.8358, 0.7938], ["H", "1a", 0.7704, 0.4742, 0.8144]], "relaxed_in": "r²SCAN", "starting_structure": "a calculated one from the Alexandria database"}, "ground_state": {"method": "r²SCAN", "program": "our DFT code", "energy_above_hull_meV_per_atom": 20, "magnetic_order": "none"}, "notes_on_the_results": {"notes": ["The remaining notes are on the crystal's structure and ground state.", "Learned potentials relaxed some other structures of this formula and put them higher, and DFT didn't calculate them, so one may still be lower."]}, "run_times": {"this_property": ["Our DFT code, r²SCAN single point with Bader charges (20 atoms, 6×6×6 k-mesh): 22 s on 16 vCPUs (AMD EPYC)."]}}